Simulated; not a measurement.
{"defect": "N in place of O", "place": "2.5 Å into the amorphous SiO₂ from interface 2, the N face, (000-1), of Al₀.₂₅Ga₀.₇₅N under SiO₂", "stack": "SiO₂ on the polar faces of Al₀.₂₅Ga₀.₇₅N", "series": ["N on the O site of amorphous SiO₂ in a stack of SiO₂ on the polar faces of Al₀.₂₅Ga₀.₇₅N, by its depth at interface 2, the N face, (000-1), of Al₀.₂₅Ga₀.₇₅N under SiO₂"], "model": "The clean cell has 266 atoms and is 11.5 × 11.5 Å in the plane. It repeats 12 Å of Al₀.₂₅Ga₀.₇₅N and 13 Å of amorphous SiO₂, with no vacuum. In the plane the Al₀.₂₅Ga₀.₇₅N has r²SCAN's lattice constant of GaN (a = 3.184 Å). About a quarter of each plane's cations are Al, at random, but its band edges are an ordered alloy's. The film is one small, fully bonded network of about 2.3 g/cm³, which stands in for the glass. Interface 1 has nine Ga–O and three Al–O bonds to the film. Interface 2 has seven N–Si and four N–Ga bonds to the film, with four Ga atoms in the film beside it. Both faces' bonding was chosen by counting electrons, to fill every bond and to offset the crystal's polarisation. The cell has one threefold Al atom and three threefold O atoms. The cell began with the bonds of a model of SiO₂ on the polar faces of GaN. That is one of 48 networks that were annealed by switching bonds under a model of springs, with six H atoms on chosen sorts of site. The learned potential PET-MAD relaxed the lowest, and r²SCAN chose among eight for a low energy, a clean gap, a small field in the channel and a usual density. The cell was aged until 47 anneals and pushes with PET-MAD proposed nothing that r²SCAN put 0.01 eV lower. r²SCAN then relaxed its atoms and its period. A real interface has many local structures, and this is only one.", "method": "Plane-wave PAW DFT in our DFT code, with waves that fade out about a cutoff of 510 eV and end at 561, the one k-point (¼, ¼, ¼) and 0.01 eV of Gaussian smearing. The meta-GGA r²SCAN and the screened hybrid HSE06 each relaxed all the atoms, at a fixed lattice. The learned potential PET-MAD, which knows no charge, relaxed 52 starts near this site and proposed 12 forms. Rough neutral single points, and then the relaxed states' orbitals, suggested which charges could be stable with the Fermi level between about -0.9 and 5.3 eV on HSE06's scale below. No charge past ±4 was tried, nor past ±2 in a cell that differs from the clean one only by an O atom or an added H. This case is an exception, as its search went on to +5. r²SCAN relaxed the likeliest forms, and some that were built by rule, with the charge +5, +4, +3, +2, +1, 0 or −1. In each charge that it held, it also relaxed any new form among the lowest two that another learned potential found from those forms and 32 or more distortions. That search had two rounds, whose starts and forms are counted together, repeats included. The second had more and other distortions, and handed up to twice as many forms to r²SCAN. There were also starts with the guest bonded to nearby O atoms, as nitrite, sulfite or selenite, and with any H of its own as a proton beside it. HSE06 relaxed the lowest of them and further starts, with the charge +5, +3, +2, +1, 0 or −1. Each charge's lowest state was then solved again, in every functional, with a free spin and a search for lower electronic states. A charge counts only if it stays at the defect. Its periodic images are removed by this study's own solution of Komsa and Pasquarello's model, with a Gaussian charge and a fitted dipole between layers of calculated permittivity, lined up at the far atoms. As a check, HSE06 relaxed each state again in a cell of twice the area, without that search. A layer's band edges are calculated apart, in the same functional on a k-mesh, and lined up by the potential at its inner atoms. They are the bulk material's, and lack a thin layer's confinement, though a monolayer's are those of the lone sheet. A crystal's have r²SCAN's shift from spin–orbit coupling, which nothing else has, and a glass's lie in the tails of its bands. No energy has vibrations or temperature.", "known_errors": "Against 10 measured levels of dangling bonds at Si and SiC under SiO₂, HSE06 was 0.58 eV off on average (28% of the gap). That failed our check, as it did no better between like cases than predicting no change. On Si its +1/0 levels were on average 0.31 eV too low (28%), and its 0/−1 levels 0.13 eV too high (12%). On SiC those of a C adatom over a second-layer C, which may not be the measured centre, were 2.01 eV too high (62%). On the hollow site, which was tried afterwards, its +1/0 level was 0.43 eV too low (13%), and its 0/−1 level 0.92 eV too high (28%). Against 46 measured levels of main-group defects in bulk crystals, placed in the middle of such stacks' channels, HSE06 gave a value for 43, and was 0.13 eV off on average (7% of the gap). That missed our marks, but beat predicting no change between like cases. Against 24 measured levels of transition metals placed likewise, HSE06 was 0.18 eV off on average (13% of the gap). That passed our check. Against 9 measured levels in insulators, which are less surely assigned, HSE06 gave a value for 7, and was 0.54 eV off on average (8% of the insulator's calculated gap), mostly too low. That missed our marks, but beat predicting no change between like cases. Against 36 measured valence offsets at insulators, HSE06 was 0.73 eV off on average (36% of their size), mostly too low. That missed our marks, but beat predicting no change between like cases. HSE06's isotropic hyperfine couplings were a median of 22% from 9 measured ones. That missed our marks, but beat predicting no change between like cases. This stack's HSE06 barrier for holes from Al₀.₂₅Ga₀.₇₅N into amorphous SiO₂, at its (0001) face, is 2.27 eV (70%) under one laboratory's measurement. A 4×4 k-mesh moved r²SCAN's formation energies of seven defects by up to 0.03 eV (about 1%) in a stack on Si that is 12 Å wide, and a Si vacancy's by 0.18 eV (about 5%) in one of 11 Å. The search for forms had one round unless the method says two, and it can miss a lower one, above all in a glass. After one round, a harder search put some charge over 0.1 eV lower in r²SCAN in 18 of 70 random defects, by 0.55 eV on average (19% of those formation energies) and up to 1.3. After two, a third round did so in 8 of 50 others, by 0.47 eV on average (23% of those formation energies) and up to 1.0. A state with fewer than two unpaired electrons had our DFT code's light search for lower electronic states, and its standard one lowered none of 180 such states. In 139 defects, VASP's r²SCAN levels on the same structures differed by 0.02 eV on average (0.8% of the first layer's HSE06 gap).", "notes": ["In HSE06 these atoms have left their sites in the clean stack, by up to 2.5 Å: in charge +3 and +2, N267 and O160. The energies and levels of such a charge include that rearrangement.", "A cell of twice the area moves HSE06's energy of charge +2 by -0.25 eV, so the values aren't converged to better than that.", "The defect may have further levels in its own layer's wider gap, since a charge whose orbital lies in the bands of Al₀.₂₅Ga₀.₇₅N can't be kept on it here."], "conventions": "Edges, levels and orbitals count from each functional's own valence edge of Al₀.₂₅Ga₀.₇₅N, where that layer comes nearest to the defect. A formation energy has the Fermi level there, and exchanges atoms with N₂ molecules and O₂ molecules. Atoms keep their numbers in the clean stack. The near atoms' places count from the defect's centre, with z across the layers. Each is at its periodic image nearest that, so a bond may cross the cell's edge. An IAO charge is an atom's charge in our DFT code's intrinsic atomic orbitals. A distortion includes any shift of whole layers against each other, which so small a cell can exaggerate.", "the_site_in_the_clean_stack_in_HSE06": {"atoms": [{"atom": "O249", "bonds_angstrom": ["Si 1.630", "Si 1.638"], "bond_angles_degrees": [132.2], "iao_charge": -0.89}]}, "band_edges_eV": {"HSE06": {"Al₀.₂₅Ga₀.₇₅N": {"valence": 0.0, "conduction": 3.72}, "amorphous SiO₂": {"valence": -0.85, "conduction": 6.62}}, "HISS": {"Al₀.₂₅Ga₀.₇₅N": {"valence": 0.0, "conduction": 4.6}, "amorphous SiO₂": {"valence": -1.07, "conduction": 7.47}}, "TASK": {"Al₀.₂₅Ga₀.₇₅N": {"valence": 0.0, "conduction": 3.68}, "amorphous SiO₂": {"valence": -0.69, "conduction": 7.81}}, "r²SCAN": {"Al₀.₂₅Ga₀.₇₅N": {"valence": 0.0, "conduction": 2.9}, "amorphous SiO₂": {"valence": -0.57, "conduction": 5.79}}, "G₀W₀ from HSE06, in the bulk crystal, on HSE06's scale, with no like correction to the defect's levels": {"known_error": "G₀W₀'s edges aren't shown to be better than the hybrids'. It has no vertex terms or vibrations, its gap of Si is 1.41 eV, or 26% over the 1.12 measured at room temperature, and a start from r²SCAN made seven crystals' gaps 6 to 15% narrower.", "Al₀.₂₅Ga₀.₇₅N": {"valence": -0.83, "conduction": 3.65}}}, "lowest held charges as the Fermi level rises through the gap of Al₀.₂₅Ga₀.₇₅N": {"HSE06": ["+3", "+2", "+1", "0", "−1"], "HISS": ["+3", "+2", "+1", "0", "−1"], "TASK": ["+3", "0", "−1"], "r²SCAN": ["+2", "+1", "0", "−1"]}, "charge_transition_levels": [{"charges": "+3/+2", "eV": {"HSE06": 0.45, "HISS": 0.48, "TASK": 0.52, "r²SCAN": -0.27}, "against Al₀.₂₅Ga₀.₇₅N": {"in the gap": ["HSE06", "HISS", "TASK"], "under the valence edge": ["r²SCAN"]}, "in_HSE06": {"both_charges_can_be_the_lowest": true, "mass_weighted_distortion_angstrom_root_u": 15.6, "that without the shift of the whole Al₀.₂₅Ga₀.₇₅N against the rest": 13.7, "note": "The two charges differ in their bonds, so the distortion and any relaxation energy include that rebonding, which may have a barrier.", "from the edges of Al₀.₂₅Ga₀.₇₅N, eV": {"over_valence": 0.45, "under_conduction": 3.27}, "from the edges of amorphous SiO₂, eV": {"over_valence": 1.3, "under_conduction": 6.17}, "at the fixed atoms of charge +3": {"vertical_level_eV": 2.57, "relaxation_energy_eV": 2.12}, "eV in a cell of twice the area": 0.21}}, {"charges": "+2/+1", "eV": {"HSE06": 0.91, "HISS": 1.31, "TASK": 0.19, "r²SCAN": 0.19}, "against Al₀.₂₅Ga₀.₇₅N": {"in the gap": ["HSE06", "HISS", "TASK", "r²SCAN"]}, "in_HSE06": {"both_charges_can_be_the_lowest": true, "mass_weighted_distortion_angstrom_root_u": 14.1, "note": "The two charges differ in their bonds, so the distortion and any relaxation energy include that rebonding, which may have a barrier.", "from the edges of Al₀.₂₅Ga₀.₇₅N, eV": {"over_valence": 0.91, "under_conduction": 2.81}, "from the edges of amorphous SiO₂, eV": {"over_valence": 1.76, "under_conduction": 5.71}, "at the fixed atoms of charge +2": {"vertical_level_eV": 2.65, "relaxation_energy_eV": 1.74}, "eV in a cell of twice the area": 1.24}}, {"charges": "+1/0", "eV": {"HSE06": 1.38, "HISS": 1.68, "TASK": 0.35, "r²SCAN": 0.6}, "against Al₀.₂₅Ga₀.₇₅N": {"in the gap": ["HSE06", "HISS", "TASK", "r²SCAN"]}, "in_HSE06": {"both_charges_can_be_the_lowest": true, "that without the shift of the whole Al₀.₂₅Ga₀.₇₅N against the rest": 8.4, "note": "The two charges differ in their bonds, so the distortion and any relaxation energy include that rebonding, which may have a barrier.", "from the edges of Al₀.₂₅Ga₀.₇₅N, eV": {"over_valence": 1.38, "under_conduction": 2.34}, "from the edges of amorphous SiO₂, eV": {"over_valence": 2.23, "under_conduction": 5.24}, "at the fixed atoms of charge 0": {"vertical_level_eV": 0.01}, "eV in a cell of twice the area": 1.31}}, {"charges": "0/−1", "eV": {"HSE06": 2.37, "HISS": 2.85, "TASK": 1.74, "r²SCAN": 1.82}, "against Al₀.₂₅Ga₀.₇₅N": {"in the gap": ["HSE06", "HISS", "TASK", "r²SCAN"]}, "in_HSE06": {"both_charges_can_be_the_lowest": true, "mass_weighted_distortion_angstrom_root_u": 9.3, "note": "The two charges differ in their bonds, so the distortion and any relaxation energy include that rebonding, which may have a barrier.", "from the edges of Al₀.₂₅Ga₀.₇₅N, eV": {"over_valence": 2.37, "under_conduction": 1.35}, "from the edges of amorphous SiO₂, eV": {"over_valence": 3.22, "under_conduction": 4.25}, "at the fixed atoms of charge 0": {"vertical_level_eV": 4.09, "relaxation_energy_eV": 1.72}, "at the fixed atoms of charge −1": {"vertical_level_eV": 0.8, "relaxation_energy_eV": 1.57}, "eV in a cell of twice the area": 2.36}}], "U = E(q+1) + E(q−1) − 2E(q), in eV, by q": {"+2": {"HSE06": 0.46, "HISS": 0.83, "TASK": -0.32, "r²SCAN": 0.46}, "+1": {"HSE06": 0.47, "HISS": 0.37, "TASK": 0.15, "r²SCAN": 0.41}, "0": {"HSE06": 0.99, "HISS": 1.17, "TASK": 1.39, "r²SCAN": 1.22}}, "charge_states": [{"charge": "+3", "formation_energy_eV": {"HSE06": 2.29, "HISS": 1.65, "r²SCAN": 4.43}, "in_HSE06": {"net_spin_moment_mu_B": 0, "atoms": [{"atom": "N267", "bonds_angstrom": {"O160": 1.183, "Si206": 1.883, "Ga157": 2.164}, "bond_angles_degrees": [116.1, 119.0, 124.8], "iao_charge": -0.05}, {"atom": "Ga137", "bonds_angstrom": {"N124": 1.872, "N132": 1.902, "N121": 1.928}, "bond_angles_degrees": [109.3, 113.5, 121.5], "iao_charge": 1.0, "iao_charge_in_the_clean_stack": 0.98}, {"atom": "O151", "bonds_angstrom": {"Si191": 1.606, "Ga140": 1.858}, "bond_angles_degrees": [132.9], "iao_charge": -0.85, "iao_charge_in_the_clean_stack": -0.82}, {"atom": "Ga157", "bonds_angstrom": {"O158": 1.788, "O159": 1.817, "N12": 1.985, "N267": 2.164}, "bond_angles_degrees": [96.6, 99.2, 101.7, 105.2, 112.2, 134.7], "iao_charge": 1.03, "iao_charge_in_the_clean_stack": 1.11}, {"atom": "O160", "bonds_angstrom": {"N267": 1.183}, "iao_charge": -0.09, "iao_charge_in_the_clean_stack": -0.87}, {"atom": "Si206", "bonds_angstrom": {"O251": 1.646, "O170": 1.722, "N11": 1.759, "N267": 1.883, "O246": 2.166}, "iao_charge": 1.6, "iao_charge_in_the_clean_stack": 1.72}], "new_bonds_angstrom": {"Ga157–N267": 2.16, "O160–N267": 1.18, "O170–Si206": 1.72, "Si179–O246": 1.68, "Si183–O224": 1.81, "Si206–N267": 1.88}, "broken_bonds_angstrom": {"Ga137–O151": 2.6, "Ga157–O160": 2.89, "O160–Si206": 2.67}, "largest_move_of_a_host_atom_angstrom": {"within 5 Å": 1.65, "beyond": 0.75}, "localised_orbitals": [{"eV": 1.67, "spin": "both", "filling": 0.0, "share_on_the_near_atoms": 0.98, "largest_shares": {"N267": 0.46, "O160": 0.41}}], "included_correction_for_periodic_images_eV": 1.3, "near_atoms_angstrom": {"O216": [-0.72, 0.75, 1.12], "Si179": [-0.91, -0.79, 1.61], "O246": [0.36, -1.82, 1.23], "N267": [2.28, -0.53, 0.38], "O160": [2.3, -0.61, -0.81], "O212": [-1.65, 1.59, -1.54], "Ga157": [2.11, 1.46, 1.19], "O164": [-2.22, -1.49, 1.04], "Si183": [-0.91, 0.7, -2.68], "O210": [-1.2, -0.85, -2.57], "O158": [1.62, 2.49, -0.19], "Si205": [-1.3, 2.24, 1.58], "O236": [0.56, 1.19, -2.91], "N6": [-0.68, -0.76, 3.34], "Si206": [2.5, -2.1, 1.4], "O213": [-0.15, 3.36, 1.36], "N12": [1.7, 1.45, 3.13], "O170": [1.8, -3.62, 1.01], "N11": [2.51, -1.68, 3.11], "O159": [3.86, 1.93, 1.19], "O251": [3.93, -2.8, 0.97], "Si191": [1.14, 5.07, -7.72], "O151": [1.03, 4.77, -9.3], "Ga137": [-0.46, 3.52, -11.02], "N132": [0.77, 2.11, -11.37], "N121": [-2.25, 2.93, -11.42], "Ga140": [1.64, 5.67, -10.8], "N124": [-0.11, 5.28, -11.58]}}, "change of HSE06's formation energy in a cell of twice the area, eV": -0.01}, {"charge": "+2", "formation_energy_eV": {"HSE06": 2.74, "HISS": 2.14, "r²SCAN": 4.16}, "in_HSE06": {"net_spin_moment_mu_B": 1, "atoms": [{"atom": "N267", "bonds_angstrom": {"O160": 1.314, "Si206": 1.881, "Ga157": 2.028}, "bond_angles_degrees": [114.8, 117.8, 122.4], "iao_charge": -0.25}, {"atom": "O160", "bonds_angstrom": {"N267": 1.314, "Si183": 1.782}, "bond_angles_degrees": [143.7], "iao_charge": -0.38, "iao_charge_in_the_clean_stack": -0.87}, {"atom": "Ga137", "bonds_angstrom": {"N124": 1.871, "N132": 1.892, "N121": 1.925}, "bond_angles_degrees": [110.8, 113.6, 121.5], "iao_charge": 1.0, "iao_charge_in_the_clean_stack": 0.98}, {"atom": "O151", "bonds_angstrom": {"Si191": 1.607, "Ga140": 1.838}, "bond_angles_degrees": [135.6], "iao_charge": -0.86, "iao_charge_in_the_clean_stack": -0.82}, {"atom": "Ga142", "bonds_angstrom": {"N135": 1.894, "N121": 1.904, "N126": 1.907}, "bond_angles_degrees": [113.6, 114.1, 117.3], "iao_charge": 1.01, "iao_charge_in_the_clean_stack": 0.99}, {"atom": "O154", "bonds_angstrom": {"Si178": 1.639, "Al144": 1.799}, "bond_angles_degrees": [134.0], "iao_charge": -0.91, "iao_charge_in_the_clean_stack": -0.86}, {"atom": "Ga157", "bonds_angstrom": {"O158": 1.797, "O159": 1.811, "N12": 2.016, "N267": 2.028}, "bond_angles_degrees": [96.1, 100.8, 103.0, 110.5, 112.8, 131.3], "iao_charge": 1.03, "iao_charge_in_the_clean_stack": 1.11}, {"atom": "Si206", "bonds_angstrom": {"O251": 1.673, "O170": 1.762, "N11": 1.795, "N267": 1.881, "O246": 2.055}, "iao_charge": 1.62, "iao_charge_in_the_clean_stack": 1.72}], "new_bonds_angstrom": {"Ga157–N267": 2.03, "O160–Si183": 1.78, "O160–N267": 1.31, "O170–Si206": 1.76, "Si179–O246": 1.68, "Si206–N267": 1.88}, "broken_bonds_angstrom": {"Ga137–O151": 2.75, "Ga142–O154": 2.71, "Ga157–O160": 2.89, "O160–Si206": 2.71}, "largest_move_of_a_host_atom_angstrom": {"within 5 Å": 1.98, "beyond": 0.67}, "hirshfeld_spins": {"N267": 0.57, "O160": 0.3}, "hyperfine_couplings_MHz": [{"atom": "O160", "isotope": "O-17", "isotropic": -36.1, "principal_values": [-145.4, 17.0, 20.0]}, {"atom": "N267", "isotope": "N-14", "isotropic": 42.5, "principal_values": [6.7, 9.0, 111.9]}, {"atom": "Ga157", "isotope": "Ga-69", "isotropic": -65.6, "principal_values": [-70.1, -65.3, -61.2]}, {"atom": "Si206", "isotope": "Si-29", "isotropic": 31.1, "principal_values": [28.6, 31.5, 33.2]}], "localised_orbitals": [{"eV": 1.98, "spin": "down", "filling": 0.0, "share_on_the_near_atoms": 0.96, "largest_shares": {"N267": 0.54, "O160": 0.27}}], "included_correction_for_periodic_images_eV": 0.55, "near_atoms_angstrom": {"O160": [1.01, -0.57, -0.66], "O216": [-0.86, 0.74, 1.15], "Si183": [0.02, 0.31, -1.85], "N267": [1.87, -0.41, 0.32], "Si179": [-1.04, -0.8, 1.64], "O246": [0.21, -1.88, 1.32], "O212": [-1.04, 1.48, -1.53], "O210": [-0.85, -0.96, -2.28], "Ga157": [2.06, 1.43, 1.14], "O164": [-2.33, -1.5, 1.05], "O158": [1.56, 2.52, -0.21], "Si205": [-1.37, 2.27, 1.59], "O236": [1.14, 0.95, -2.78], "Si206": [2.27, -1.98, 1.28], "N6": [-0.78, -0.75, 3.36], "O213": [-0.16, 3.32, 1.4], "N12": [1.62, 1.47, 3.1], "O170": [1.67, -3.61, 0.97], "N11": [2.38, -1.62, 3.03], "O159": [3.79, 1.95, 1.17], "O251": [3.73, -2.68, 0.89], "Si178": [-0.48, 0.46, -7.59], "O154": [-0.8, 0.67, -9.19], "Si191": [1.26, 5.07, -7.69], "O151": [1.1, 4.81, -9.27], "Al144": [0.16, 0.42, -10.69], "Ga142": [-2.73, 1.15, -11.03], "N126": [-1.47, -0.2, -11.51], "N132": [0.72, 2.12, -11.39], "Ga137": [-0.51, 3.51, -11.07], "N121": [-2.31, 2.94, -11.49], "N135": [-4.53, 0.68, -11.39], "Ga140": [1.61, 5.68, -10.8], "N124": [-0.15, 5.28, -11.58]}}, "change of HSE06's formation energy in a cell of twice the area, eV": -0.25, "higher_forms_without_the_electronic_search": {"HSE06": [{"eV_higher": 0.15, "net_spin_moment_mu_B": 1, "new_bonds_angstrom": {"Ga157–N267": 2.03, "O160–N267": 1.34, "Ga169–O251": 2.21, "O170–Si206": 1.71, "Si179–O246": 1.67, "Si183–N267": 1.92}, "broken_bonds_angstrom": {"Ga137–O151": 2.93, "Ga142–O154": 2.98, "Ga157–O160": 2.87}}], "r²SCAN": [{"eV_higher": 0.06, "net_spin_moment_mu_B": 1, "new_bonds_angstrom": {"Ga157–N267": 2.02, "O160–N267": 1.36, "Ga169–O251": 2.2, "O170–Si206": 1.72, "Si179–O246": 1.67, "Si183–N267": 1.91}, "broken_bonds_angstrom": {"Ga137–O151": 2.91, "Ga142–O154": 2.96, "Ga157–O160": 2.88}}, {"eV_higher": 0.28, "net_spin_moment_mu_B": 1, "new_bonds_angstrom": {"O160–N267": 1.46, "Si179–N267": 1.83, "Si183–N267": 1.86}}, {"eV_higher": 0.89, "net_spin_moment_mu_B": 1, "new_bonds_angstrom": {"Ga157–N267": 1.96, "O160–N267": 1.3, "Ga169–O251": 2.28, "O170–Si206": 1.75, "Si179–O246": 1.63, "Si183–O224": 1.84, "Si206–N267": 1.75}, "broken_bonds_angstrom": {"Ga137–O151": 2.51, "Ga157–O160": 2.79, "O160–Si206": 2.57, "Si206–O246": 2.36}}]}}, {"charge": "+1", "formation_energy_eV": {"HSE06": 3.65, "HISS": 3.45, "r²SCAN": 4.35}, "in_HSE06": {"net_spin_moment_mu_B": 0, "atoms": [{"atom": "N267", "bonds_angstrom": {"O160": 1.476, "Si179": 1.789, "Si183": 1.814}, "bond_angles_degrees": [118.1, 118.8, 122.6], "iao_charge": -0.63}, {"atom": "Ga137", "bonds_angstrom": {"N124": 1.875, "N132": 1.898, "N121": 1.94}, "bond_angles_degrees": [109.4, 112.2, 121.1], "iao_charge": 1.0, "iao_charge_in_the_clean_stack": 0.98}, {"atom": "O151", "bonds_angstrom": {"Si191": 1.623, "Ga140": 1.882}, "bond_angles_degrees": [133.2], "iao_charge": -0.85, "iao_charge_in_the_clean_stack": -0.82}, {"atom": "Ga142", "bonds_angstrom": {"N135": 1.903, "N121": 1.907, "N126": 1.912}, "bond_angles_degrees": [113.0, 113.2, 117.1], "iao_charge": 1.0, "iao_charge_in_the_clean_stack": 0.99}, {"atom": "O154", "bonds_angstrom": {"Si178": 1.652, "Al144": 1.83}, "bond_angles_degrees": [129.5], "iao_charge": -0.9, "iao_charge_in_the_clean_stack": -0.86}], "new_bonds_angstrom": {"O160–N267": 1.48, "Si179–N267": 1.79, "Si183–N267": 1.81}, "broken_bonds_angstrom": {"Ga137–O151": 2.58, "Ga142–O154": 2.61}, "largest_move_of_a_host_atom_angstrom": {"within 5 Å": 0.61, "beyond": 0.42}, "localised_orbitals": [{"eV": -0.42, "spin": "both", "filling": 1.0, "share_on_the_near_atoms": 0.87, "largest_shares": {"N267": 0.52, "O158": 0.09}}], "included_correction_for_periodic_images_eV": 0.13, "near_atoms_angstrom": {"N267": [0.37, -0.13, 0.14], "Si183": [-0.1, 0.3, -1.55], "Si179": [-0.93, -0.58, 1.29], "O160": [1.77, -0.29, 0.56], "O216": [-1.72, 0.87, 1.23], "O212": [-1.17, 1.51, -1.46], "O210": [-0.95, -0.97, -2.09], "O164": [-2.0, -1.66, 0.83], "O246": [0.78, -2.38, 1.16], "O158": [1.59, 2.37, -0.31], "Ga157": [2.12, 1.55, 1.19], "O236": [1.05, 0.8, -2.56], "Si206": [2.23, -1.73, 1.4], "N6": [-0.62, -0.7, 3.08], "Si205": [-1.52, 2.44, 1.6], "O213": [-0.11, 3.19, 1.33], "N12": [1.68, 1.52, 3.13], "Si178": [-0.55, 0.4, -7.61], "Si191": [1.15, 4.94, -7.67], "O154": [-0.84, 0.78, -9.19], "O151": [1.0, 4.71, -9.27], "Al144": [0.17, 0.44, -10.68], "Ga142": [-2.7, 1.16, -11.0], "Ga137": [-0.48, 3.53, -11.02], "N126": [-1.45, -0.19, -11.51], "N132": [0.74, 2.12, -11.39], "N121": [-2.28, 2.96, -11.47], "N135": [-4.5, 0.68, -11.38], "Ga140": [1.61, 5.66, -10.78], "N124": [-0.14, 5.28, -11.59]}}, "change of HSE06's formation energy in a cell of twice the area, eV": 0.07, "higher_forms_without_the_electronic_search": {"HSE06": [{"eV_higher": 0.05, "net_spin_moment_mu_B": 0, "new_bonds_angstrom": {"Si179–O246": 1.77, "Si179–N267": 1.73, "Si183–N267": 1.84, "O216–N267": 1.49}}], "r²SCAN": [{"eV_higher": 0.04, "net_spin_moment_mu_B": 0, "new_bonds_angstrom": {"Si179–O246": 1.78, "Si179–N267": 1.73, "Si183–N267": 1.84, "O216–N267": 1.53}}, {"eV_higher": 0.07, "net_spin_moment_mu_B": 2, "new_bonds_angstrom": {"Si179–N267": 1.81, "Si183–N267": 1.81}}, {"eV_higher": 0.37, "net_spin_moment_mu_B": 0, "new_bonds_angstrom": {"Ga157–N267": 1.93, "O160–Si183": 1.66, "O160–N267": 1.49, "O170–Si206": 1.85, "Si179–O246": 1.7, "Si206–N267": 1.79}, "broken_bonds_angstrom": {"Ga157–O160": 2.74, "O160–Si206": 2.71}}]}}, {"charge": "0", "formation_energy_eV": {"HSE06": 5.03, "HISS": 5.13, "r²SCAN": 4.95}, "in_HSE06": {"net_spin_moment_mu_B": 1, "atoms": [{"atom": "N267", "bonds_angstrom": {"Si179": 1.721, "Si183": 1.738}, "bond_angles_degrees": [127.3], "iao_charge": -0.75}], "new_bonds_angstrom": {"Si179–N267": 1.72, "Si183–N267": 1.74}, "largest_move_of_a_host_atom_angstrom": {"within 5 Å": 0.13, "beyond": 0.11}, "hirshfeld_spins": {"N267": 0.75}, "hyperfine_couplings_MHz": [{"atom": "N267", "isotope": "N-14", "isotropic": 35.0, "principal_values": [-6.2, -5.5, 116.7]}, {"atom": "Si179", "isotope": "Si-29", "isotropic": 41.3, "principal_values": [38.1, 42.4, 43.4]}, {"atom": "O216", "isotope": "O-17", "isotropic": -20.9, "principal_values": [-42.7, -10.1, -9.9]}, {"atom": "Si183", "isotope": "Si-29", "isotropic": 33.9, "principal_values": [29.6, 35.7, 36.4]}], "localised_orbitals": [{"eV": -0.01, "spin": "up", "filling": 1.0, "share_on_the_near_atoms": 0.55, "largest_shares": {"N267": 0.23, "O158": 0.12, "O160": 0.08, "H156": 0.05}}, {"eV": 0.3, "spin": "down", "filling": 1.0, "share_on_the_near_atoms": 0.9, "largest_shares": {"N267": 0.49, "O160": 0.12, "O158": 0.1}}, {"eV": 3.51, "spin": "down", "filling": 0.0, "share_on_the_near_atoms": 0.97, "largest_shares": {"N267": 0.71}}], "included_correction_for_periodic_images_eV": 0.0, "near_atoms_angstrom": {"N267": [0.0, 0.0, 0.0], "Si179": [-1.05, -0.53, 1.26], "Si183": [-0.41, 0.28, -1.66], "O216": [-1.8, 0.95, 1.31], "O160": [2.49, -0.3, 0.72], "O212": [-1.55, 1.42, -1.58], "O246": [0.9, -2.23, 1.16], "O210": [-1.07, -1.05, -2.3], "O164": [-2.16, -1.61, 0.9], "Ga157": [2.21, 1.42, 1.09], "O236": [0.74, 0.88, -2.63], "O158": [1.67, 2.39, -0.33], "N6": [-0.6, -0.68, 3.06], "Si206": [2.41, -1.67, 1.45], "Si205": [-1.48, 2.5, 1.66], "O213": [-0.06, 3.17, 1.34], "N12": [1.72, 1.52, 3.12]}}, "change of HSE06's formation energy in a cell of twice the area, eV": 0.0}, {"charge": "−1", "formation_energy_eV": {"HSE06": 7.4, "HISS": 7.98, "r²SCAN": 6.77}, "in_HSE06": {"net_spin_moment_mu_B": 0, "atoms": [{"atom": "N267", "bonds_angstrom": {"Si183": 1.699, "Si179": 1.706, "Ga157": 2.013}, "bond_angles_degrees": [111.4, 118.8, 128.9], "iao_charge": -1.1}, {"atom": "N12", "bonds_angstrom": {"Ga24": 1.85, "Ga17": 1.865, "Ga19": 1.867}, "bond_angles_degrees": [110.3, 114.3, 114.5], "iao_charge": -0.91, "iao_charge_in_the_clean_stack": -0.86}, {"atom": "Ga157", "bonds_angstrom": {"O160": 1.797, "O158": 1.805, "O159": 1.918, "N267": 2.013}, "bond_angles_degrees": [88.4, 89.5, 93.6, 99.0, 141.7, 162.1], "iao_charge": 1.14, "iao_charge_in_the_clean_stack": 1.11}, {"atom": "Ga137", "bonds_angstrom": {"N124": 1.874, "N132": 1.9, "N121": 1.936}, "bond_angles_degrees": [109.2, 112.7, 121.7], "iao_charge": 0.98, "iao_charge_in_the_clean_stack": 0.98}, {"atom": "O151", "bonds_angstrom": {"Si191": 1.62, "Ga140": 1.885}, "bond_angles_degrees": [132.7], "iao_charge": -0.85, "iao_charge_in_the_clean_stack": -0.82}], "new_bonds_angstrom": {"Ga157–N267": 2.01, "Si179–N267": 1.71, "Si183–N267": 1.7}, "broken_bonds_angstrom": {"N12–Ga157": 3.05, "Ga137–O151": 2.55}, "largest_move_of_a_host_atom_angstrom": {"within 5 Å": 0.95, "beyond": 0.34}, "localised_orbitals": [{"eV": 1.25, "spin": "both", "filling": 1.0, "share_on_the_near_atoms": 0.9, "largest_shares": {"N267": 0.61}}], "included_correction_for_periodic_images_eV": 0.12, "near_atoms_angstrom": {"N267": [0.17, 0.16, 0.07], "Si179": [-0.92, -0.47, 1.23], "Si183": [-0.36, 0.37, -1.53], "Ga157": [1.96, 1.02, 0.37], "O216": [-1.86, 0.89, 1.47], "O210": [-1.05, -0.98, -2.15], "O212": [-1.54, 1.49, -1.56], "O164": [-1.98, -1.6, 0.81], "O246": [0.94, -2.28, 1.17], "O160": [2.7, -0.61, 0.3], "O236": [0.76, 0.92, -2.6], "O158": [1.73, 2.51, -0.62], "N6": [-0.58, -0.7, 3.06], "O213": [0.01, 3.03, 1.27], "Si205": [-1.45, 2.46, 1.66], "Si206": [2.47, -1.75, 1.36], "Ga24": [1.2, -0.24, 3.81], "N12": [1.63, 1.5, 3.36], "O159": [3.55, 1.69, 1.22], "Ga17": [0.39, 2.77, 3.93], "Ga19": [3.36, 2.01, 3.85], "Si191": [1.11, 4.96, -7.7], "O151": [0.98, 4.71, -9.29], "Ga137": [-0.46, 3.53, -11.03], "N132": [0.76, 2.12, -11.38], "N121": [-2.26, 2.94, -11.44], "Ga140": [1.62, 5.66, -10.79], "N124": [-0.12, 5.28, -11.6]}}, "change of HSE06's formation energy in a cell of twice the area, eV": 0.0, "higher_forms_without_the_electronic_search": {"r²SCAN": [{"eV_higher": 0.54, "net_spin_moment_mu_B": 0, "new_bonds_angstrom": {"Ga157–N267": 2.11, "O158–Si183": 1.7, "Si179–O210": 1.69, "Si179–N267": 1.71, "Si183–N267": 1.66}, "broken_bonds_angstrom": {"N6–Si179": 3.5, "Ga137–O151": 2.79, "Si183–O210": 2.85}}]}}], "to_add_to_HSE06's_formation_energies_eV": {"with O from amorphous SiO₂ that is in equilibrium with the element Si": -4.29}, "charges_tried_and_not_held": {"HSE06": {"+5": "the charge or a change of bonds went elsewhere in the stack"}, "r²SCAN": {"+5": "a hole lay in the stack's own filled states, wholly or in part", "+4": "the charge or a change of bonds went elsewhere in the stack"}}, "agreement_of_the_functionals": {"formation_energies_of_one_sign": "5 of 5"}, "run_times": ["r²SCAN relaxation in our DFT code (266 atoms): 43 s on 16 vCPUs (AMD EPYC).", "search of the defect's forms with the learned potential PET-MAD, 2 runs (266 atoms): 270 to 288 s each on 16 vCPUs (Intel Xeon).", "r²SCAN single point with a search for lower states in our DFT code (266 atoms): 146 s on 16 vCPUs (AMD EPYC).", "r²SCAN rough single points on the proposed forms in our DFT code, 3 runs (266 atoms): 95 to 261 s each on 16 vCPUs (AMD EPYC 9755, Intel Xeon Platinum 8488C).", "r²SCAN relaxation in our DFT code, 37 runs (266 atoms): 12 to 75 s each on one H100.", "relaxations with a learned potential, and not DFT, 8 runs (266 atoms): 7 to 18 s each on one shared H100.", "r²SCAN single point with a search for lower states in our DFT code, 5 runs (266 atoms): 13 to 39 s each on one H100.", "HSE06 relaxation in our DFT code, 17 runs (266 to 532 atoms): 18 to 106 s each on one H100.", "HSE06 single point with a search for lower states in our DFT code (266 atoms): 35 s on one H200.", "HSE06 single point with a search for lower states in our DFT code, 10 runs (266 atoms): 37 to 197 s each on one H100.", "HISS single point with a search for lower states in our DFT code, 6 runs (266 atoms): 52 to 148 s each on one H100.", "TASK single point with a search for lower states in our DFT code, 5 runs (266 atoms): 12 to 22 s each on one H100.", "TASK single point with a search for lower states in our DFT code (266 atoms): 122 s on 16 vCPUs (AMD EPYC).", "HSE06 relaxation in our DFT code (532 atoms): 41 s on one H200."]}